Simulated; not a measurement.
{"formula": "Cu2HgSnTe2Se2", "space_group": "C2", "property": "point defect", "of": {"defect": "N on Te's site"}, "method": {"name": "HSE06 supercell at one k-point, with the atoms held where r²SCAN+rVV10 left them after a search in PBEsol, and corrected for its size", "program": "VASP 6.6.1, with our DFT code for the band gap and the permittivities, and pydefect 0.10.1 for the correction", "known_error": "Only two deep acceptors' levels were checked, which were 0.06 and 0.13 eV deeper than measured; those tests had no host whose gap r²SCAN closes."}, "notes": ["Charges from +1 to −1 were calculated, in a supercell of 48 atoms whose images lie 11.2 Å apart. There, at one mean-value k-point, away from Γ, VASP relaxed eight defect structures with PBEsol, and then, with r²SCAN+rVV10, the best at each charge that the defect held. A relaxation stops, often at its first step in the second functional, once it is predicted to gain under 4 meV more in the first or 8 meV in the second, and that gain is counted. One that runs out of steps may have up to 50 meV left. The size correction (after Kumagai and Oba) uses a static permittivity of 17 to 20 by axis, from our DFT code's perturbation theory with r²SCAN. That functional gives this crystal next to no gap, so the permittivity is a rough one, from a coarse k-mesh that avoids the points of high symmetry.", "A shallow level's depth isn't the hybrid's own, since the model takes its mass and permittivity from the study in r²SCAN.", "The remaining notes are on the crystal's structure and ground state.", "r²SCAN+rVV10 puts Cu's and Ag's filled d levels too high, so such a compound's gap is typically 0.6 to 1.1 eV too narrow, and can close."], "caution": "Some of these results are doubtful; see the notes after them.", "structure": {"cell": {"a": 13.254, "b": 6.028, "c": 6.018, "beta": 116.4}, "sites": [["Cu", "4c", 0.2499, 0, 0.2766], ["Hg", "2a", 0, 0.4976, 0], ["Sn", "2b", 0, 0.0284, 0.5], ["Te", "4c", 0.1451, 0.7609, 0.8873], ["Se", "4c", 0.14, 0.2514, 0.3918]], "relaxed_in": "r²SCAN+rVV10", "starting_structure": "a calculated one from the Open Quantum Materials Database"}, "values": {"host_band_gap_eV": 0.37, "stable_charges": [0, -1], "transition_levels": [{"charges": "0/-1", "above_valence_band_eV": 0.04, "below_conduction_band_eV": 0.33, "kind": "shallow acceptor"}]}, "ground_state": {"method": "r²SCAN+rVV10", "program": "our DFT code", "energy_above_hull_meV_per_atom": 23, "magnetic_order": "none"}, "notes_on_the_results": {"notes": ["VASP then ran HSE06 on two of the defect's structures and on the perfect cell, with the atoms held. Those are the states that were stable in r²SCAN or might become so, and the hybrid hasn't tested any other charge. The valence-band top is the perfect cell's highest level, moved by r²SCAN's step from its k-point to the true top, and the gap of 0.4 eV is HSE06's by our DFT code. Spin–orbit coupling is left out, and may narrow that gap by up to a few tenths of an eV.", "As the Fermi level rises through the gap, the defect's charge goes from 0 to −1. (0/−1) is shallow: no deeper state of its hole was found, and a hydrogen-like model with a calculated band mass of 1.1 free-electron masses binds it by roughly 0.044 eV. No positive state was found to be stable in the gap.", "Counting from the valence-band top, the study from r²SCAN+rVV10's energies, in the same gap, has (0/−1) shallow, about 0.044 eV from the valence-band top by a hydrogen-like model.", "At a charge of −1, it has 2 Cu at 1.94 Å, 1 Sn at 2.09 Å and 1 Hg at 2.26 Å, where Te had 2 Cu at 2.57 Å, 1 Sn at 2.78 Å and 1 Hg at 2.80 Å, and 2 Cu atoms have moved 0.7 to 0.8 Å towards the defect's site.", "In HSE06 some of the charge is in a band at a charge of 0, so that state is left out.", "At a charge of −1, HSE06 leaves a force of 0.8 eV/Å, net of any in the perfect cell, on an atom, so that state might gain up to some tenths of an eV by relaxing.", "These further numbers aren't settled. A state at a charge of 0 isn't counted, since some of the charge is in a band. If it is counted, then by HSE06's own states, at 0 and −1, (0/−1) lies 0.01 eV above the valence-band top. The energy of so spread a hole depends on the cell. At its one k-point, the perfect crystal's highest filled level lies 0.17 eV below the valence-band top, and the hole gains up to 0.10 eV by exchange with itself.", "With so narrow a gap in r²SCAN the bands are far from parabolic, so the band mass is rough, and so is a shallow level's depth. Only the nearest neighbours are listed, so longer bonds may be left out.", "In r²SCAN+rVV10 the crystal's bands meet or nearly do, so its step to the valence-band top is rough."]}, "run_times": {"this_property": ["Our DFT code, r²SCAN single point, 2 runs (8 atoms): 18 s (50 k-points) and 82 s (432 k-points) on 4 vCPUs (Intel Xeon Platinum 8488C).", "Our DFT code, r²SCAN single point with band energies, 3 runs (8 atoms): from 15 s (5×5×5 k-mesh, bands at 4 k-points) to 2.2 min (200 k-points, bands at 296 k-points) on 4 vCPUs (Intel Xeon), summing to 2.8 min.", "Our DFT code, r²SCAN single point with band energies (8 atoms, 200 k-points, bands at 10 k-points): 6 s on 16 vCPUs (AMD EPYC).", "Our DFT code, HSE06 single point with band energies, 3 runs (8 atoms, 75 k-points): from 2.5 min (bands at 2 k-points) to 3.4 min (bands at 5 k-points) on 16 vCPUs (AMD EPYC), summing to 8.8 min.", "Our DFT code, HSE06 single point (8 atoms, 75 k-points): 73 s on 16 vCPUs (AMD EPYC).", "Our DFT code, r²SCAN DFPT permittivity and Born charges with their ground state (8 atoms, 42 k-points): 3.0 min on 16 vCPUs (AMD EPYC).", "Our DFT code, r²SCAN DFPT Γ-point phonons with their ground state (8 atoms, 42 k-points): 78 min on 4 vCPUs (Intel Xeon 6975P-C).", "pydefect, finite-size charge corrections, 8 runs: 2 to 3 s each on 4 vCPUs (AMD EPYC), summing to 17 s.", "Its runs, timed or not, include those on the perfect crystal, and the semilocal search for the defect's structures."]}}